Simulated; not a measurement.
{"formula": "RbK3Ag2Sb2", "space_group": "Pm", "property": "effective masses", "method": {"name": "r²SCAN+rVV10 without spin–orbit coupling or phonons, as the bare bands' conductivity masses, averaged over each edge's carriers at 300 K", "program": "The DFT code and BoltzTraP2 26.3.1", "known_error": "In our tests against HSE06 with spin–orbit coupling, r²SCAN's mean masses were 8% off for the electrons of 12 semiconductors and 13% off for the holes of nine, which were mostly too light."}, "notes": ["A carrier's mass is the harmonic mean over directions.", "The distance to the next band is the least at one k-point, among the states within 0.1 eV of the edge.", "Spin–orbit coupling on its heavy atoms can change the masses markedly.", "Coordinates of k are in the reciprocal axes of the conventional cell.", "The remaining notes are on the crystal's structure and ground state.", "The gap in r²SCAN+rVV10 is typically 20 to 30% too narrow, by our tests."], "values": {"electron_mass_mₑ": 0.41, "electron_masses_by_direction_mₑ": {"along b": 0.21, "at 9° from [10−1]": 0.7, "at 11° from [101]": 0.9}, "electron_density_of_states_mass_mₑ": 0.49, "effective_density_of_conduction_states_at_300_K_per_cm3": 8.7e+18, "conduction_bottom_at": "Γ", "distance_to_the_next_conduction_band_eV": 0.3, "hole_mass_mₑ": 2.4, "hole_masses_by_direction_mₑ": {"at 3° from the normal to the ab plane": 2.1, "along b": 2.3, "at 3° from a": 3.2}, "hole_density_of_states_mass_mₑ": 2.6, "effective_density_of_valence_states_at_300_K_per_cm3": 1e+20, "valence_top_at": "zone-boundary point k = (0.5, 0, −0.5)", "distance_to_the_next_valence_band_eV": 0.25}, "structure": {"cell": {"a": 6.56, "b": 6.246, "c": 6.87, "beta": 103.38}, "sites": [["Rb", "1a", 0, 0, 0], ["K", "1a", 0.3507, 0, 0.6641], ["K", "1b", 0.0692, 0.5, 0.3552], ["K", "1b", 0.7209, 0.5, 0.6909], ["Ag", "2c", 0.5384, 0.2504, 0.1785], ["Sb", "1a", 0.7931, 0, 0.4493], ["Sb", "1b", 0.2802, 0.5, 0.9099]], "relaxed_in": "r²SCAN+rVV10", "starting_structure": "a calculated one from the Open Quantum Materials Database"}, "ground_state": {"method": "r²SCAN+rVV10", "program": "dft", "energy_above_hull_meV_per_atom": 3, "magnetic_order": "none"}, "run_times": {"this_property": ["r²SCAN+rVV10 single point with band energies, 6 runs (8 atoms, 36 k-points): from 6 s (bands at 145 k-points) to 32 s (bands at 320 k-points) on 16 vCPUs, summing to 1.7 min.", "BoltzTraP2, band interpolation and Boltzmann transport (8 atoms, 7 bands, 735 irreducible k-points): 26 s on 4 vCPUs (Intel Xeon).", "Together these used 29 vCPU-minutes."]}}